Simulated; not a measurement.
{"property": "core-level binding energies and their shifts (XPS)", "surface": "hydroxylated monoclinic HfO₂(001), with 7.6 bridging OH per nm²", "species": "HCOOH (formic acid), after a reaction on the surface. It is split into CHO2 (bonded to the surface's Hf) and H (bonded to the surface's O). Within the adsorbate 1 O–H bond opened.", "structure_from": "r²SCAN+rVV10 in our DFT code relaxed it, after a search with a learned potential. That search was for the whole adsorbate and met this product on the way, so other products may lie lower, and the barrier to it wasn't calculated. In that functional it lies at -1.67 eV from the clean slab and the free adsorbate.", "series": ["Core levels of the products of the adsorption of HCOOH on hydroxylated HfO₂, changing its form and face", "Core levels of the products of the adsorption of HCOOH on monoclinic HfO₂(001), changing how the surface is ended"], "slab": "The slab was cut from the bulk crystal, with 4 trilayers, of which the lowest is held. Water was split on it, at places that were sought with the learned potential PET-MAD and ranked in r²SCAN+rVV10. Its back has the same ending, which is held too. Here its cell has 18 H, 74 O, 32 Hf and C in all, on 1.06 nm², which makes 0.95 of the added species per nm².", "definition": "A binding energy is the energy that takes one electron out of that atom's core shell, with the other electrons relaxed and the nuclei held, as in the main line of an X-ray photoelectron spectrum (XPS). It counts from the clean face's vacuum level, with the substrate's own lines held where they are on the clean face, as spectra are aligned in practice. A measured spectrum counts from the sample's Fermi level, and so lies several eV lower, so it's the distances between the lines here, the substrate's included, that compare with one. A shift is this line less the other, so that a positive one is a higher binding energy. Its initial-state part is the change in the depth of the shell's Kohn–Sham level without a hole, and its final-state part is the rest, which is negative where the hole is better screened. Satellites, multiplets and vibrations are left out.", "method": "Plane-wave PAW DFT in VASP 6.6.1, in r²SCAN, HSE06 and PBEsol, all on that one structure, with a cutoff of 450 eV, real-space projectors, Gaussian smearing of 0.05 eV, the Γ point, and the Coulomb kernel cut off across the vacuum. The PAW files are H, O, Hf_sv_GW and C. Each energy is the difference of two self-consistent total energies, with and without the hole (ΔSCF). The hole is spherical and has no spin, and the rest of the core is frozen. The runs have no spin. The electron leaves the slab. Our own classical correction turns the thin slab, with a hole in every cell, into a thick solid with one hole. It treats the hole as a charge in a layered dielectric (after Komsa and Pasquarello, Phys. Rev. Lett. 110, 095505, 2013), whose permittivity is the slab's own answer to a field in r²SCAN. With a hole the bands' fillings are held, with few or no empty bands, so VASP's warnings of too few bands and of their order are expected. The energy is minimised until a step gains under 3 meV, or for at most 16 steps (twice, if those still gain over 30), in PBEsol from the ground state's orbitals, and then in each other functional from the last one's. That aims at the state which grows out of the ground state, though where the hole pulls an empty level down, electrons can drift into it. Charges are Bader's, from critic2, and count the hole's own. They're only a rough guide to a shift, since a hole makes its atom's basin swell, and the border between two atoms of one element moves easily. So a species' gain of Bader electrons overstates what the hole draws from the slab, most of all where its atom is bonded to the surface. A bond here is a distance within about 0.4 Å of the sum of two covalent radii.", "scale": "The calculation gives only differences, so each functional is made to match one measured line of each element, which no shift depends on: O 1s at 539.9 eV in H2O gas (as given by Ozaki et al., 2016); C 1s at 290.84 eV in CH4 gas (as given by Wang and Chong, 2025); Hf 4f7/2 at 14.2 eV from the Fermi level in hafnium (as given by the X-Ray Data Booklet), with HSE06 made to match r²SCAN on HfCl4 gas instead. ", "known_errors": "Our lab check was on OH, water and small molecules on oxides, half of them on TiO₂. r²SCAN missed 14 measured shifts between two lines of one element in one sample by 0.30 eV on average, or 11% of their mean size (HSE06 by 0.31 eV and PBEsol by 0.29 eV), and by 1.1 at most, and had the right sign in 14 of the 14 of 0.2 eV or more. It missed 4 distances between lines of unlike elements by 0.34 eV on average, or 0.16% (HSE06 by 0.26 eV and PBEsol by 0.53 eV), and by 0.5 at most. That met our own marks. It had no case like this one, with such a species on this sort of substrate, so these values' errors may be larger. A transition metal's own line in a compound is less sure: r²SCAN missed 6 measured shifts of Ti, Cr, Fe and Co between gases by 0.45 eV on average, or 18% (HSE06 by 0.30 eV). The scale of Hf is set in a metallic crystal, and carries over to other materials less well. On such scales r²SCAN's binding energies of gases were off from measurements by -0.1 to +0.1 eV for Sn, -1.2 to -0.3 eV for Ti, -1.1 to -0.3 eV for Cr, +0.3 to +0.4 eV for Fe and +0.2 to +0.9 eV for Co (at most 0.3%), and no other element was tested. A distance between such a line and another element's has that error too, and shifts between like compounds should be surer. On the molecules by which we chose the PAW files, r²SCAN's shifts differed on average from those of all-electron PySCF, whose whole core relaxes, by 0.03 eV for O (2%; 8 molecules; 0.05 eV in the final-state part alone), 0.05 eV for C (1%; 10 molecules; 0.03 eV in the final-state part alone) and 0.04 eV for Hf (2%; 3 molecules; 0.25 eV in the final-state part alone). In tests on a few insulators and semiconductors, a line moved by 0.03 eV on average and 0.16 at most with the holes twice as far apart, at the same coverage (21 holes, in PBEsol); by 0.03 eV on average and 0.10 at most with a thicker slab (9 holes, in PBEsol); by 0.01 eV on average and 0.08 at most with a finer k-mesh (15 holes, in PBEsol); by 0.03 eV on average and 0.13 at most with a cutoff of 600 eV and exact projectors (9 holes, in r²SCAN). Between our thin slabs of one compound, the distance of the substrate's own lines from each other varies by up to about 0.4 eV (0.7 in SrTiO₃). No shift of a surface species from a free molecule was checked against measurements, and such a one also has the error of the face's vacuum level. The lines are for this coverage, and include the field of the species in the other cells. In three PBEsol tests outside metals, a quarter of the coverage moved a line by 0.14 to 0.37 eV, or 14 to 27% of the species' change to the vacuum level. A line also depends on its structure: bonds 0.02 Å shorter moved one molecule's Hf 4f by 0.22 eV.", "substrate": {"about": "Its own lines are of a hole on one atom near the clean slab's middle, which is only 5 Å under its outermost atoms, moved by their initial-state shifts to the mean of that element's atoms there.", "binding_energy_eV": {"Hf 4f7/2": {"r²SCAN": 21.39, "HSE06": 21.39, "PBEsol": 21.0}, "O 1s": {"r²SCAN": 535.3, "HSE06": 535.31, "PBEsol": 535.4}}, "standard_deviation_of_those_atoms'_levels_in_r²SCAN_eV": {"Hf": 0.03, "O": 0.16}, "electronic_permittivity_in_the_slab's_middle_in_r²SCAN": 4.3, "change_of_the_vacuum_level_from_the_clean_face's_in_r²SCAN_eV": 0.0}, "lines": [{"line": "O 1s", "atom": "O1", "which_is": "O in CHO2, bonded to C, and to Hf of the surface", "atoms_like_it_with_itself": 1, "bond_lengths_ang": {"C": [1.27], "surface Hf": [2.18]}, "height_over_the_clean_face's_outermost_heavy_atom_ang": 0.9, "binding_energy_eV": {"r²SCAN": 537.07, "HSE06": 537.04, "PBEsol": 537.13}, "shifts": [{"from": "the substrate's own line", "eV": {"r²SCAN": 1.77, "HSE06": 1.73, "PBEsol": 1.73}, "initial-state_part_in_r²SCAN_eV": 0.54, "final-state_part_in_r²SCAN_eV": 1.23}, {"from": "free HCOOH's O bonded to C", "eV": {"r²SCAN": -1.81, "HSE06": -1.83, "PBEsol": -1.83}, "initial-state_part_in_r²SCAN_eV": 0.14, "final-state_part_in_r²SCAN_eV": -1.95}], "in_r²SCAN": {"bader_charge_without_and_with_the_hole_e": [-1.27, -0.73], "species'_gain_of_bader_electrons_with_the_hole": 0.18, "correction_for_the_hole's_images_already_included_eV": 3.33}}, {"line": "C 1s", "atom": "C2", "which_is": "C in CHO2, bonded to H and 2 O", "atoms_like_it_with_itself": 1, "bond_lengths_ang": {"H": [1.1], "O": [1.24, 1.27]}, "height_over_the_clean_face's_outermost_heavy_atom_ang": 1.9, "doubt": "Its energy was slow to settle, probably as electrons drifted into a level that the hole pulls down. So every functional's value may include some or all of that transfer, and a measured line may be split, or lie higher. ", "binding_energy_eV": {"r²SCAN": 293.66, "HSE06": 293.93, "PBEsol": 293.48}, "shifts": [{"from": "free HCOOH's C bonded to H and 2 O", "eV": {"r²SCAN": -2.06, "HSE06": -1.99, "PBEsol": -2.11}, "initial-state_part_in_r²SCAN_eV": -0.18, "final-state_part_in_r²SCAN_eV": -1.88}], "in_r²SCAN": {"bader_charge_without_and_with_the_hole_e": [1.68, 0.53], "species'_gain_of_bader_electrons_with_the_hole": 0.23, "correction_for_the_hole's_images_already_included_eV": 3.4}}, {"line": "O 1s", "atom": "O3", "which_is": "O in CHO2, bonded to C", "atoms_like_it_with_itself": 1, "bond_lengths_ang": {"C": [1.24]}, "hydrogen_bonds": ["accepted from O, 1.59 Å from the H", "accepted from O, 1.93 Å from the H"], "height_over_the_clean_face's_outermost_heavy_atom_ang": 2.0, "binding_energy_eV": {"r²SCAN": 536.97, "HSE06": 536.95, "PBEsol": 537.04}, "shifts": [{"from": "the substrate's own line", "eV": {"r²SCAN": 1.67, "HSE06": 1.64, "PBEsol": 1.64}, "initial-state_part_in_r²SCAN_eV": 0.32, "final-state_part_in_r²SCAN_eV": 1.35}, {"from": "free HCOOH's O bonded to C", "eV": {"r²SCAN": -1.91, "HSE06": -1.93, "PBEsol": -1.92}, "initial-state_part_in_r²SCAN_eV": -0.08, "final-state_part_in_r²SCAN_eV": -1.83}], "in_r²SCAN": {"bader_charge_without_and_with_the_hole_e": [-1.23, -0.69], "species'_gain_of_bader_electrons_with_the_hole": 0.18, "correction_for_the_hole's_images_already_included_eV": 3.42}}, {"line": "Hf 4f7/2", "atom": "Hf4", "which_is": "surface Hf bonded to 6 O, and to O of the species", "atoms_like_it_with_itself": 1, "bond_lengths_ang": {"O": [2.05, 2.12, 2.12, 2.13, 2.15, 2.25], "species O": [2.18]}, "height_over_the_clean_face's_outermost_heavy_atom_ang": -1.1, "binding_energy_eV": {"r²SCAN": 21.81, "HSE06": 21.83, "PBEsol": 21.4}, "shifts": [{"from": "the substrate's own line", "eV": {"r²SCAN": 0.42, "HSE06": 0.45, "PBEsol": 0.4}, "initial-state_part_in_r²SCAN_eV": 0.19, "final-state_part_in_r²SCAN_eV": 0.23}], "in_r²SCAN": {"bader_charge_without_and_with_the_hole_e": [2.68, 2.83], "correction_for_the_hole's_images_already_included_eV": 2.98}}, {"line": "O 1s", "atom": "O5", "which_is": "surface O bonded to H and 2 Hf", "atoms_like_it_with_itself": 1, "bond_lengths_ang": {"H": [1.01], "Hf": [2.12, 2.13]}, "hydrogen_bonds": ["accepted from O, 1.80 Å from the H", "donated to O, 1.59 Å from the H"], "height_over_the_clean_face's_outermost_heavy_atom_ang": -0.2, "binding_energy_eV": {"r²SCAN": 536.51, "HSE06": 536.53, "PBEsol": 536.53}, "shifts": [{"from": "the substrate's own line", "eV": {"r²SCAN": 1.2, "HSE06": 1.22, "PBEsol": 1.13}, "initial-state_part_in_r²SCAN_eV": 0.4, "final-state_part_in_r²SCAN_eV": 0.8}], "in_r²SCAN": {"bader_charge_without_and_with_the_hole_e": [-1.35, -0.83], "correction_for_the_hole's_images_already_included_eV": 3.08}}], "agreement_of_the_functionals": {"shifts_whose_sign_they_agree_on": 7, "shifts_whose_sign_they_disagree_on": 0, "their_mean_span": "0.05 eV, or 3% of the shifts' mean size"}, "clean_face's_top_atoms'_binding_energies_in_r²SCAN_eV": ["O bonded to H and 2 Hf, 0.0 Å deep: 536.45", "Hf bonded to 6 O, 1.2 Å deep: 21.38", "Hf bonded to 7 O, 1.5 Å deep: 21.54", "O bonded to 2 Hf, 0.3 Å deep: 534.67", "O bonded to 3 Hf, 1.7 Å deep: 535.20", "O bonded to 4 Hf, 2.8 Å deep: 535.68", "O bonded to H and 2 Hf, 0.7 Å deep: 536.60"], "structure": {"about": "In Å, with z along the outward normal. The atoms with lines are numbered, and the rest of the species and the slab's nearest atoms follow.", "cell_ang": [[10.179, 0.0, 0.0], [0.0, 10.368, 0.0], [0.0, 0.0, 24.0]], "atoms": ["O1 0.00 0.00 0.00", "C2 -0.39 0.65 1.02", "O3 -1.49 1.21 1.15", "Hf4 -0.80 -0.55 -1.96", "O5 -2.48 0.45 -1.10", "H 0.34 0.71 1.84", "H -2.24 0.72 -0.16", "H -3.56 -1.00 -1.12", "H -1.56 2.66 -0.12", "O 0.40 0.97 -2.64", "O -1.38 -2.00 -3.39", "Hf -2.98 2.03 -2.43", "O 0.99 -1.65 -1.70", "H 1.46 -1.20 -0.98", "O -1.74 -2.13 -0.85", "O -1.91 0.50 -3.61", "O -1.64 2.94 -1.04", "O -4.17 -1.62 -1.58", "O -4.71 0.97 -2.66", "H -1.28 -2.74 -0.28", "O 2.94 0.55 -1.16", "Hf -2.90 -3.22 -2.34", "Hf -0.31 1.60 -4.60", "Hf -2.52 -1.02 -5.02"]}, "run_times": ["the ground state of a slab in VASP, in PBEsol and then r²SCAN and then HSE06, with its answer to a field (125 atoms): 2,083 s on 16 vCPUs (Intel Xeon).", "a core hole of a slab in VASP, in PBEsol and then r²SCAN and then HSE06, 5 runs (125 atoms): 1,085 to 2,221 s each on 16 vCPUs (AMD EPYC, Intel Xeon)."]}